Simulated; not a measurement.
{"material": "amorphous SiO₂/largely crystalline HfO₂ with an oxide layer of 50% Ag and 50% V", "family": "dipole layers between amorphous silica and largely crystalline hafnia", "design": {"dopant": "Ag", "codopant": "V", "share": 50}, "added_cations_1e14_per_cm2": {"Ag": 3.63, "V": 3.63}, "method": "Learned potentials made this structure. NEP89 quenched the two films, and PET-MAD relaxed them, and then, with every mass set to 25 u, melted the middle of the stack at 5000 K, held it at 3200 K for 4.5 ps, cooled it to 1400 K in 9 ps and then to 100 K, and relaxed it. r²SCAN at 500 eV (PAW, Γ point, dipole correction) then relaxed it for up to 12 steps, towards 0.12 eV/Å. Atoms tagged 0 stayed where the potentials put them, and those tagged 2 moved as one body. The undoped stacks' and crystalline oxides' values were calculated beforehand in the DFT code, with the same PAW files. A threshold shift is the vacuum step of a blank, which is the same stack with a layer of HfO₂, less this stack's.", "check_against_measurements": "This method missed its check: for six elements, differences between mean shifts were 0.32 V off, where 0.25 was allowed and predicting no change gives 0.44. That supports a large change's direction, and not its size. The other quantities are unchecked. No measured shift was compared for Ag. No measured shift was compared for V.", "limits": "There is no silicon channel, gate metal or fixed charge, and the layer was put at the interface by hand. The potentials have no explicit long-range electrostatics. PET-MAD's energies favour large dipoles more than r²SCAN's do, so it probably exaggerates differences between layers. The slab's free faces can set its gap. The melt's height is fixed by an assumed volume for each oxide, which the added thickness mostly repeats.", "note": "This is one small glass. Its step scatters from glass to glass by 0.6 to 1.2 V, depending on the layer, so only the mean of many is a prediction. A state's shares are as the DFT code divides it among the atoms, and another division would give other shares.", "zero_of_the_shifts": "The blank only adds HfO₂ to HfO₂, which should shift nothing, yet its vacuum step lies 0.26 ± 0.05 V from that of the stack with no layer, for an unknown cause. So the zero of these shifts is unsure by about that much, and those from the blank were mostly more negative than the measured ones.", "threshold_shift_of_all_cells_V": {"mean": -0.588, "standard_error": 0.077, "cells": 123, "mean_from_the_stack_with_no_layer": -0.32}, "r2SCAN": {"vacuum_step_hafnia_less_silica_eV": 0.187, "slab_gap_eV": 0.598, "highest_filled_state_shares": {"O": 0.46, "Si": 0.0, "Hf": 0.03, "Ag": 0.49, "V": 0.02}, "lowest_empty_state_shares": {"O": 0.28, "Si": 0.02, "Hf": 0.01, "Ag": 0.02, "V": 0.68}, "threshold_shift_V": -1.827, "largest_force_left_eV_per_angstrom": 0.089, "dopants": {"Ag": {"effective_coordination_number": 3.03, "oxygen_bond_angstrom": 2.277, "share_of_its_oxygens_on_Si": 0.27, "share_of_its_oxygens_on_Hf": 0.64}, "V": {"effective_coordination_number": 3.85, "oxygen_bond_angstrom": 1.711, "share_of_its_oxygens_on_Si": 0.19, "share_of_its_oxygens_on_Hf": 0.62}}, "Si_O_Si_bridges": 45, "oxygens_on_one_Si": 6, "O_O_bonds": 0}, "HSE06_on_that_structure": {"vacuum_step_hafnia_less_silica_eV": 0.218, "slab_gap_eV": 1.599}, "structure_from_the_learned_potentials": {"cell_angstrom": [10.5, 10.5, 29.0], "elements": "O O Si O Si O Si O O O O Si O Si O O Si O O O O O O Si O O O O Si O O O Si Si Si O O Si O O Si O Si O O Si Si O O Si O Si Si O Si Si O O O O O O O O O O O Si O O Si Si O O Hf Hf O O O Hf Hf O O O O Hf Hf O Hf O Hf Hf O O O O O O O Hf Hf O O O O O O O O O Hf Hf O O O Hf Hf O O Hf O Hf O O O O Hf O Hf Hf O Hf Hf O O O O O Hf O Hf O O O Ag Ag O O V V O O O O O O O O O V Ag Ag O V", "tags": "00001100111011010101000000110000100001011011001110101111010001100100101011122122111212212221211121221111211112211212122221222111222112221212122111111111111111111111", "positions_angstrom": [[2.664, 7.051, 7.341], [5.564, 3.476, 7.812], [6.219, 0.589, 6.842], [2.446, 10.055, 8.752], [3.971, 2.412, 11.684], [8.3, 10.145, 9.935], [6.163, 3.412, 6.312], [1.375, 8.033, 5.308], [4.794, 6.262, 11.817], [6.638, 6.853, 9.959], [9.676, 8.648, 11.569], [8.824, 4.387, 7.13], [2.36, 2.209, 11.835], [7.342, 1.068, 13.902], [7.292, 1.156, 7.954], [0.298, 6.401, 11.988], [5.41, 6.345, 5.818], [4.043, 7.246, 9.617], [6.736, 7.254, 5.509], [0.316, 10.374, 9.896], [0.376, 8.959, 7.56], [8.032, 5.595, 7.81], [9.531, 3.603, 8.37], [0.558, 3.048, 8.392], [3.46, 4.846, 8.391], [6.916, 9.828, 6.108], [4.537, 0.96, 12.089], [6.035, 0.672, 10.189], [0.179, 8.973, 5.961], [4.008, 6.889, 5.124], [3.392, 2.081, 8.413], [5.607, 4.732, 5.495], [1.297, 3.354, 11.424], [7.649, 8.38, 6.3], [3.836, 6.4, 8.268], [9.908, 4.815, 5.989], [5.872, 1.86, 5.845], [9.599, 10.096, 10.897], [5.21, 6.528, 7.417], [1.071, 7.91, 9.865], [8.959, 2.202, 11.839], [7.77, 8.082, 7.91], [5.27, 7.366, 10.671], [9.225, 6.746, 9.788], [9.162, 8.438, 5.662], [3.307, 0.58, 7.79], [7.892, 6.808, 8.888], [9.614, 0.738, 12.027], [10.254, 3.233, 11.979], [0.934, 4.253, 5.884], [5.005, 8.091, 15.705], [4.21, 3.451, 8.676], [7.482, 0.983, 9.549], [6.896, 10.482, 12.714], [1.069, 9.276, 8.977], [5.711, 10.433, 11.6], [0.987, 2.714, 5.262], [4.435, 3.231, 10.327], [1.383, 4.032, 7.413], [1.86, 5.415, 5.251], [4.829, 0.07, 7.538], [1.172, 3.241, 9.839], [8.218, 2.215, 10.372], [2.594, 0.757, 6.335], [7.766, 3.491, 6.33], [7.854, 2.402, 13.017], [0.278, 0.039, 5.455], [2.464, 6.873, 5.721], [5.336, 8.863, 11.311], [0.528, 1.597, 7.644], [10.343, 7.34, 10.809], [1.073, 1.298, 6.114], [4.929, 7.047, 20.262], [1.634, 5.419, 18.624], [9.337, 5.066, 19.476], [2.468, 8.757, 23.455], [0.998, 8.76, 22.061], [3.445, 5.825, 14.14], [8.968, 8.768, 21.854], [2.47, 1.755, 23.454], [3.819, 6.561, 16.098], [10.231, 0.078, 20.224], [2.168, 4.694, 11.899], [1.322, 0.008, 23.876], [7.332, 8.046, 19.069], [2.469, 5.253, 23.452], [10.386, 3.506, 22.339], [4.948, 9.126, 17.979], [7.722, 5.259, 23.439], [3.767, 7.006, 23.825], [5.132, 7.008, 22.349], [6.116, 1.557, 19.472], [3.766, 0.006, 23.83], [10.3, 3.461, 20.299], [10.138, 7.002, 20.046], [7.634, 2.796, 19.604], [8.969, 1.758, 21.857], [5.061, 6.226, 17.745], [1.001, 5.256, 22.056], [5.13, 0.007, 22.352], [5.548, 5.294, 19.508], [7.415, 5.402, 19.262], [1.885, 10.206, 13.453], [7.246, 9.445, 16.452], [3.714, 8.761, 21.869], [7.752, 0.252, 19.485], [9.714, 7.1, 15.134], [5.097, 3.419, 20.069], [0.555, 9.591, 15.654], [6.244, 8.759, 22.056], [5.133, 3.507, 22.349], [10.031, 2.826, 16.223], [9.544, 3.538, 18.007], [6.246, 1.756, 22.062], [2.13, 7.246, 16.641], [10.387, 7.008, 22.338], [4.063, 8.794, 19.738], [9.019, 7.011, 23.807], [6.576, 0.006, 23.874], [7.721, 8.759, 23.441], [8.972, 5.26, 21.854], [6.47, 7.774, 17.364], [1.322, 3.508, 23.876], [9.017, 0.01, 23.817], [3.718, 1.754, 21.868], [9.55, 1.126, 17.411], [8.871, 9.043, 19.762], [1.926, 2.662, 18.071], [7.724, 1.756, 23.445], [10.384, 0.01, 22.342], [3.766, 3.503, 23.825], [9.226, 9.996, 16.378], [9.314, 1.82, 19.469], [6.246, 5.259, 22.055], [6.577, 3.511, 23.87], [1.324, 7.005, 23.87], [6.028, 1.197, 14.844], [9.017, 3.509, 23.81], [0.919, 7.399, 18.266], [3.718, 5.254, 21.869], [5.216, 10.345, 16.297], [1.0, 1.759, 22.06], [6.578, 7.01, 23.869], [2.226, 8.502, 19.223], [2.605, 2.156, 20.024], [4.743, 2.865, 15.716], [0.928, 4.298, 16.159], [5.521, 1.325, 17.61], [2.041, 4.198, 17.454], [1.731, 0.209, 14.987], [7.398, 6.371, 16.208], [3.579, 4.475, 16.634], [4.37, 3.559, 12.857], [0.923, 1.742, 15.147], [9.726, 6.102, 17.624], [9.878, 8.81, 17.975], [3.334, 0.196, 15.762], [8.624, 0.712, 14.823], [8.947, 4.265, 15.27], [3.691, 5.167, 12.641], [9.706, 5.185, 13.375], [0.817, 8.056, 13.62], [4.906, 0.065, 20.273], [9.015, 5.918, 16.039]]}, "structure_after_r2SCAN": {"cell_angstrom": [10.5, 10.5, 29.0], "elements": "O O Si O Si O Si O O O O Si O Si O O Si O O O O O O Si O O O O Si O O O Si Si Si O O Si O O Si O Si O O Si Si O O Si O Si Si O Si Si O O O O O O O O O O O Si O O Si Si O O Hf Hf O O O Hf Hf O O O O Hf Hf O Hf O Hf Hf O O O O O O O Hf Hf O O O O O O O O O Hf Hf O O O Hf Hf O O Hf O Hf O O O O Hf O Hf Hf O Hf Hf O O O O O Hf O Hf O O O Ag Ag O O V V O O O O O O O O O V Ag Ag O V", "tags": "00001100111011010101000000110000100001011011001110101111010001100100101011122122111212212221211121221111211112211212122221222111222112221212122111111111111111111111", "positions_angstrom": [[2.664, 7.051, 7.341], [5.564, 3.476, 7.812], [6.219, 0.589, 6.842], [2.446, 10.055, 8.752], [3.907, 2.39, 11.659], [8.294, 10.122, 9.945], [6.163, 3.412, 6.312], [1.375, 8.033, 5.308], [4.821, 6.225, 11.779], [6.638, 6.843, 9.94], [9.673, 8.657, 11.599], [8.824, 4.387, 7.13], [2.298, 2.204, 11.84], [7.11, 1.243, 13.816], [7.292, 1.156, 7.954], [0.317, 6.397, 11.999], [5.41, 6.345, 5.818], [4.039, 7.251, 9.607], [6.736, 7.254, 5.509], [0.297, 10.387, 9.912], [0.376, 8.959, 7.56], [8.032, 5.595, 7.81], [9.531, 3.603, 8.37], [0.558, 3.048, 8.392], [3.46, 4.846, 8.391], [6.916, 9.828, 6.108], [4.445, 0.916, 11.999], [6.027, 0.658, 10.166], [0.179, 8.973, 5.961], [4.008, 6.889, 5.124], [3.392, 2.081, 8.413], [5.607, 4.732, 5.495], [1.24, 3.336, 11.409], [7.649, 8.38, 6.3], [3.836, 6.4, 8.268], [9.908, 4.815, 5.989], [5.872, 1.86, 5.845], [9.586, 10.101, 10.928], [5.21, 6.528, 7.417], [1.06, 7.927, 9.88], [8.883, 2.231, 11.787], [7.77, 8.082, 7.91], [5.273, 7.351, 10.657], [9.231, 6.762, 9.808], [9.162, 8.438, 5.662], [3.307, 0.58, 7.79], [7.908, 6.811, 8.897], [9.514, 0.764, 12.034], [10.19, 3.248, 11.929], [0.934, 4.253, 5.884], [4.57, 8.118, 15.474], [4.21, 3.451, 8.676], [7.48, 0.955, 9.541], [6.811, 10.525, 12.711], [1.057, 9.291, 8.994], [5.663, 10.42, 11.567], [0.987, 2.714, 5.262], [4.406, 3.232, 10.322], [1.383, 4.032, 7.413], [1.86, 5.415, 5.251], [4.829, 0.07, 7.538], [1.171, 3.193, 9.828], [8.219, 2.214, 10.289], [2.594, 0.757, 6.335], [7.766, 3.491, 6.33], [7.676, 2.49, 12.845], [0.278, 0.039, 5.455], [2.464, 6.873, 5.721], [5.333, 8.844, 11.293], [0.528, 1.597, 7.644], [10.344, 7.362, 10.847], [1.073, 1.298, 6.114], [4.588, 7.089, 20.008], [1.09, 5.354, 18.345], [8.911, 4.997, 19.182], [2.073, 8.753, 23.178], [0.603, 8.756, 21.785], [3.314, 5.777, 13.998], [8.574, 8.764, 21.578], [2.075, 1.751, 23.178], [3.408, 6.599, 15.94], [9.866, 0.046, 19.946], [2.144, 4.69, 11.782], [0.928, 0.004, 23.599], [6.978, 8.055, 18.75], [2.074, 5.249, 23.176], [9.991, 3.502, 22.062], [4.61, 9.174, 17.72], [7.328, 5.255, 23.162], [3.372, 7.002, 23.548], [4.737, 7.004, 22.072], [5.77, 1.582, 19.263], [3.371, 0.002, 23.553], [9.927, 3.437, 20.007], [9.723, 6.984, 19.758], [7.296, 2.815, 19.342], [8.574, 1.754, 21.58], [4.603, 6.324, 17.564], [0.606, 5.252, 21.779], [4.735, 0.003, 22.075], [5.143, 5.308, 19.285], [6.992, 5.392, 18.981], [1.676, 10.352, 13.137], [6.888, 9.463, 16.124], [3.32, 8.757, 21.592], [7.389, 0.252, 19.23], [8.946, 7.352, 15.03], [4.722, 3.413, 19.807], [0.177, 9.61, 15.205], [5.85, 8.755, 21.779], [4.738, 3.502, 22.072], [9.594, 2.698, 15.923], [9.122, 3.476, 17.685], [5.852, 1.752, 21.786], [1.609, 7.204, 16.282], [9.993, 7.004, 22.061], [3.704, 8.799, 19.475], [8.625, 7.007, 23.53], [6.182, 0.001, 23.597], [7.327, 8.755, 23.164], [8.578, 5.256, 21.577], [6.084, 7.803, 17.069], [0.927, 3.504, 23.599], [8.623, 0.006, 23.541], [3.324, 1.75, 21.592], [9.334, 1.009, 17.19], [8.496, 9.033, 19.508], [1.505, 2.611, 17.781], [7.329, 1.752, 23.168], [9.989, 0.006, 22.065], [3.372, 3.499, 23.548], [8.921, 9.898, 16.122], [8.963, 1.785, 19.184], [5.852, 5.255, 21.778], [6.182, 3.507, 23.593], [0.93, 7.001, 23.594], [5.739, 1.35, 14.655], [8.622, 3.505, 23.533], [0.504, 7.338, 18.041], [3.324, 5.25, 21.592], [4.87, 10.409, 16.066], [0.606, 1.755, 21.783], [6.184, 7.005, 23.592], [1.899, 8.391, 18.893], [2.253, 2.183, 19.725], [4.484, 2.984, 15.672], [0.541, 4.2, 15.831], [5.164, 1.366, 17.387], [1.586, 4.151, 17.169], [1.421, 0.266, 14.659], [6.803, 6.176, 16.032], [3.166, 4.515, 16.473], [4.321, 3.542, 12.818], [0.602, 1.785, 14.806], [9.235, 6.071, 17.33], [9.536, 8.785, 17.701], [2.999, 0.254, 15.499], [8.363, 1.055, 14.83], [8.59, 4.316, 15.006], [3.658, 5.137, 12.53], [9.758, 5.23, 13.436], [0.658, 7.599, 14.045], [4.535, 0.072, 19.999], [8.456, 5.946, 15.79]]}, "run_times": ["melt and quench of 2 cells with the learned potential PET-MAD, 64 runs (164 atoms): 2,254 to 5,257 s each on 4 vCPUs (AMD EPYC, Intel Xeon).", "r²SCAN relaxation, 126 runs (164 atoms): 85 to 1,202 s each on 16 vCPUs (AMD EPYC, Intel Xeon).", "HSE06 single point, 4 runs (164 atoms): 884 to 1,703 s each on 16 vCPUs (Intel Xeon)."]}